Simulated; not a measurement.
{"formula": "Ag2FeSnSe4", "space_group": "Pmn2_1", "property": "Bader charges", "method": {"name": "r²SCAN+rVV10, with Bader's analysis of the density", "program": "our DFT code", "known_error": "In our tests on over 100 crystals, our DFT code's and VASP's mean charges of an element differed by 0.01 e in the median, and by about 0.3 e at most, in perchlorates, where our DFT code's match a calculation with all the electrons."}, "notes": ["A Bader charge is not an oxidation state: in a salt it's usually smaller, and in an alloy it also counts how the atoms share the space.", "Our own script averages the atoms' charges, and gives any maximum of the density on a bond between two like atoms of a non-metal or metalloid to those atoms.", "The values leave out spin–orbit coupling.", "The remaining notes are on the crystal's structure and ground state.", "r²SCAN+rVV10 can choose the wrong magnetic order, or give one to a crystal that really has none."], "caution": "The crystal's structure or ground state is in some doubt; see the notes after the results.", "values": {"mean_charges_e": {"Ag": 0.33, "Fe": 0.96, "Sn": 1.23, "Se": -0.72}, "mean_basin_volumes_Å3": {"Ag": 23.4, "Fe": 14.5, "Sn": 21.9, "Se": 30.9}}, "structure": {"cell": {"a": 8.157, "b": 7.322, "c": 6.925}, "sites": [["Ag", "4b", 0.2475, 0.1789, 0], ["Fe", "2a", 0, 0.3353, 0.4763], ["Sn", "2a", 0, 0.6601, 0.9833], ["Se", "2a", 0, 0.3426, 0.8276], ["Se", "2a", 0, 0.6421, 0.3548], ["Se", "4b", 0.2411, 0.1638, 0.3758]], "relaxed_in": "r²SCAN+rVV10", "starting_structure": "a calculated one from the Materials Cloud three-dimensional crystals database, as copied in the data set Massive Atomic Diversity"}, "ground_state": {"method": "r²SCAN+rVV10", "program": "our DFT code", "energy_above_hull_meV_per_atom": 46, "magnetic_order": "antiferromagnetic"}, "notes_on_the_results": {"notes": ["The remaining notes are on the crystal's structure and ground state.", "Calculated moments can open a gap as narrow as this crystal's in one that is really a metal, as r²SCAN's do in TaSe₂, though a real gap may also be wider."]}, "run_times": {"this_property": ["Our DFT code, r²SCAN+rVV10 single point with Bader charges (32 atoms, 48 k-points, spin-polarised): 2.4 min on 16 vCPUs (AMD EPYC)."]}}